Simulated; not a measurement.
{"material": "amorphous Si₀.₆Hf₀.₄O₁.₇₁N₀.₁₉ on Si₃Ge", "family": "amorphous insulators on silicon, germanium and other cubic channels", "design": {"channel": "Si3Ge", "host": "Si", "guest": "Hf", "share": 0.4, "nitrogen": 0.1}, "what": "one cell of amorphous Si₀.₆Hf₀.₄O₁.₇₁N₀.₁₉", "formula": "Hf15N8O64Si23", "method": "Quenched from the melt with the learned potential PET-MAD, which also gave the vibrations, and relaxed with its cell in r²SCAN (our DFT code). The gap with vibrations is from one snapshot, so its difference from the gap at rest is noisy. A gap is at Γ. It passes over one filled level for every 20 anions, and up to as many empty ones that are spread over fewer than ten atoms. The optical permittivity is from r²SCAN in VASP.", "check_against_measurements": {"summary": "This method failed its check, against internal photoemission from one group on 12 channels and photoemission from seven groups on silicon. Between channels, a change in the insulator's conduction edge over the channel's valence edge was 0.68 eV off (root mean square), where 0.5 was allowed and predicting no change gives 0.70. A change of insulator was 0.69 eV off for electrons, against 0.64, and 0.87 for holes, against 0.92. Without silica, both were about twice as far off as predicting no change. Against internal photoemission, the conduction edges of insulators other than silica lay 0.5 eV too low on silicon, on average, and 0.5 eV too high on germanium. Barriers for holes were 0.7 eV too high on average, and Al₂O₃'s and HfO₂'s on silicon 0.9 to 2.3 eV too high. Nine of the alloy channels weren't compared, SiGe among them. The channel's gap, which the barrier for electrons subtracts, is unchecked, as are the density, the permittivity and the bonds.", "properties": {}}, "caveats": ["By our own rule, a cell is partly crystallised if its cations' strongest Bragg peak is over half a perfect crystal's. Glassy ones have 0.15 to 0.4 of it, and some lie between.", "The hybrid's gaps of these glasses can miss those of real films by about 2 eV either way. Silica's is 9.9 eV against a measured 8.9 (Afanas'ev and Stesmans, 2000)."], "quench_ps": 13.8, "partly_crystallised": false, "density_g_cm3": 4.219, "optical_permittivity_zz": 2.688, "gap_ev": {"r2scan": 4.759, "hse06": 5.801, "dielectric_dependent_pbe0": 7.534, "dielectric_dependent_pbe0_with_vibrations": 7.285}, "cations": {"Hf": {"anions_around": 5.933, "median_bond_angstrom": 2.108}, "Si": {"anions_around": 4.0, "median_bond_angstrom": 1.637}}, "largest_force_left_ev_angstrom": 0.01, "structure_from_learned_potential": {"lattice_angstrom": [[12.082, 0.0, 0.0], [0.0, 12.082, 0.0], [0.0, 0.0, 12.082]], "sites_fractional": [["O", 0.7885, 0.7904, 0.7045], ["Si", 0.2935, 0.74, 0.4926], ["O", 0.1617, 0.7349, 0.5203], ["N", 0.8812, 0.325, 0.2508], ["O", 0.5285, 0.3645, 0.8182], ["Si", 0.9895, 0.4503, 0.0123], ["Si", 0.527, 0.2832, 0.1557], ["Si", 0.9172, 0.7492, 0.6989], ["Si", 0.3829, 0.4184, 0.491], ["O", 0.0786, 0.5438, 0.6617], ["Si", 0.311, 0.9016, 0.9217], ["O", 0.7122, 0.3708, 0.6465], ["N", 0.0301, 0.5421, 0.1164], ["O", 0.6171, 0.8059, 0.5524], ["O", 0.4349, 0.3022, 0.5363], ["O", 0.3125, 0.6715, 0.3763], ["Hf", 0.9926, 0.2226, 0.1798], ["O", 0.2457, 0.4575, 0.1986], ["O", 0.87, 0.2426, 0.4623], ["O", 0.0596, 0.1303, 0.3049], ["Hf", 0.5192, 0.9119, 0.4442], ["Hf", 0.1992, 0.6053, 0.1615], ["Si", 0.2441, 0.3457, 0.2743], ["O", 0.6133, 0.5452, 0.1563], ["O", 0.1069, 0.3305, 0.2739], ["O", 0.6531, 0.4034, 0.99], ["O", 0.5225, 0.7565, 0.3684], ["Si", 0.3513, 0.5831, 0.6718], ["N", 0.3877, 0.6966, 0.593], ["O", 0.7917, 0.3168, 0.8449], ["O", 0.3007, 0.1227, 0.442], ["Hf", 0.0107, 0.9142, 0.5615], ["O", 0.7159, 0.5216, 0.8285], ["O", 0.7007, 0.1963, 0.3462], ["O", 0.4338, 0.9322, 0.283], ["Si", 0.1045, 0.0125, 0.3334], ["N", 0.0135, 0.8473, 0.7275], ["Hf", 0.0114, 0.4652, 0.3017], ["N", 0.502, 0.1051, 0.4406], ["O", 0.4907, 0.273, 0.0236], ["Hf", 0.9476, 0.9213, 0.1589], ["O", 0.1333, 0.981, 0.4612], ["O", 0.2185, 0.6037, 0.0018], ["O", 0.3064, 0.936, 0.0525], ["Si", 0.6638, 0.7575, 0.6709], ["Si", 0.1398, 0.8992, 0.7535], ["Hf", 0.275, 0.9956, 0.5718], ["Hf", 0.3807, 0.0947, 0.2909], ["N", 0.8468, 0.5587, 0.2468], ["O", 0.3248, 0.8683, 0.4583], ["O", 0.048, 0.6491, 0.2796], ["Si", 0.527, 0.3756, 0.9483], ["O", 0.9135, 0.5251, 0.4461], ["Si", 0.8207, 0.328, 0.7135], ["Si", 0.7967, 0.5374, 0.3784], ["O", 0.9228, 0.6351, 0.7673], ["O", 0.461, 0.3984, 0.1928], ["O", 0.7074, 0.1225, 0.5464], ["O", 0.1814, 0.9121, 0.8801], ["O", 0.8643, 0.208, 0.6737], ["O", 0.4893, 0.4989, 0.4704], ["O", 0.2554, 0.859, 0.6895], ["O", 0.09, 0.9149, 0.0878], ["Si", 0.2101, 0.9061, 0.1418], ["Hf", 0.745, 0.442, 0.1527], ["O", 0.3168, 0.4788, 0.5928], ["N", 0.399, 0.6312, 0.1554], ["O", 0.0252, 0.325, 0.0503], ["O", 0.0313, 0.4828, 0.8847], ["O", 0.2902, 0.2275, 0.2352], ["Si", 0.4059, 0.1731, 0.5217], ["O", 0.7082, 0.6232, 0.4214], ["Hf", 0.608, 0.4747, 0.7199], ["Si", 0.9922, 0.5179, 0.7605], ["O", 0.3551, 0.1249, 0.6352], ["O", 0.4574, 0.5595, 0.7551], ["Si", 0.762, 0.4279, 0.9136], ["O", 0.7369, 0.4138, 0.3775], ["O", 0.6598, 0.9777, 0.3904], ["O", 0.656, 0.3072, 0.174], ["O", 0.3597, 0.7738, 0.9017], ["Si", 0.9464, 0.6414, 0.1851], ["O", 0.9167, 0.4206, 0.7079], ["O", 0.6431, 0.6245, 0.6391], ["Hf", 0.0548, 0.6058, 0.5153], ["O", 0.4588, 0.4906, 0.9934], ["Si", 0.4827, 0.5218, 0.1377], ["O", 0.9169, 0.078, 0.131], ["O", 0.9429, 0.7473, 0.5614], ["O", 0.4484, 0.9392, 0.6015], ["O", 0.0088, 0.9191, 0.3082], ["O", 0.121, 0.5, 0.4172], ["Si", 0.8386, 0.15, 0.5566], ["Hf", 0.3468, 0.6099, 0.9114], ["Si", 0.7963, 0.2906, 0.3582], ["Hf", 0.4287, 0.8415, 0.7274], ["O", 0.3948, 0.9625, 0.8399], ["Hf", 0.3923, 0.7582, 0.2628], ["O", 0.9038, 0.7597, 0.1384], ["O", 0.2164, 0.9924, 0.2498], ["O", 0.9063, 0.0331, 0.5471], ["O", 0.2628, 0.604, 0.7715], ["O", 0.499, 0.1667, 0.211], ["O", 0.5796, 0.7922, 0.767], ["Hf", 0.562, 0.6455, 0.485], ["O", 0.2337, 0.7836, 0.1899], ["N", 0.8484, 0.4617, 0.0146], ["Si", 0.6446, 0.106, 0.4272], ["O", 0.3058, 0.3812, 0.3898], ["O", 0.1259, 0.0054, 0.6647]]}, "structure_after_r2scan": {"lattice_angstrom": [[12.232, -0.05, -0.269], [-0.05, 11.758, -0.161], [-0.269, -0.161, 12.212]], "sites_fractional": [["O", 0.7945, 0.7951, 0.7105], ["Si", 0.2895, 0.7454, 0.4978], ["O", 0.1582, 0.742, 0.5259], ["N", 0.8781, 0.3188, 0.247], ["O", 0.5216, 0.3602, 0.8157], ["Si", 0.9833, 0.4385, 0.0093], ["Si", 0.5225, 0.2744, 0.1501], ["Si", 0.9227, 0.757, 0.705], ["Si", 0.3836, 0.4264, 0.4897], ["O", 0.0743, 0.5308, 0.6699], ["Si", 0.317, 0.911, 0.9296], ["O", 0.6977, 0.3622, 0.646], ["N", 0.0294, 0.5356, 0.1097], ["O", 0.6227, 0.8094, 0.5587], ["O", 0.4414, 0.3136, 0.5395], ["O", 0.3036, 0.6748, 0.3816], ["Hf", 0.9882, 0.2165, 0.1767], ["O", 0.2418, 0.4553, 0.1992], ["O", 0.8726, 0.2415, 0.4582], ["O", 0.0554, 0.1258, 0.3014], ["Hf", 0.5161, 0.9128, 0.455], ["Hf", 0.1954, 0.601, 0.1492], ["Si", 0.2406, 0.3433, 0.2738], ["O", 0.6139, 0.5392, 0.1563], ["O", 0.1053, 0.329, 0.2747], ["O", 0.6509, 0.3922, 0.9868], ["O", 0.5163, 0.753, 0.3792], ["Si", 0.3521, 0.5909, 0.6741], ["N", 0.3824, 0.7082, 0.6021], ["O", 0.7876, 0.3092, 0.839], ["O", 0.3052, 0.1292, 0.4448], ["Hf", 0.0189, 0.9117, 0.5599], ["O", 0.7071, 0.5161, 0.8317], ["O", 0.6992, 0.193, 0.3432], ["O", 0.4275, 0.9281, 0.291], ["Si", 0.1043, 0.0075, 0.3311], ["N", 0.0218, 0.858, 0.728], ["Hf", 0.017, 0.4693, 0.3039], ["N", 0.5042, 0.1113, 0.4435], ["O", 0.4864, 0.2639, 0.0173], ["Hf", 0.9503, 0.9144, 0.1466], ["O", 0.1331, 0.9836, 0.4596], ["O", 0.2197, 0.5897, 0.9937], ["O", 0.3075, 0.9441, 0.0606], ["Si", 0.6681, 0.7625, 0.6785], ["Si", 0.1467, 0.9154, 0.7554], ["Hf", 0.2755, 0.0069, 0.5751], ["Hf", 0.3788, 0.0939, 0.2949], ["N", 0.8508, 0.5582, 0.2427], ["O", 0.323, 0.8765, 0.4667], ["O", 0.0512, 0.6482, 0.2718], ["Si", 0.5231, 0.3684, 0.9451], ["O", 0.9192, 0.5287, 0.4432], ["Si", 0.8109, 0.3264, 0.71], ["Si", 0.8043, 0.5411, 0.3711], ["O", 0.9338, 0.6438, 0.7757], ["O", 0.4591, 0.3924, 0.188], ["O", 0.7139, 0.1209, 0.5412], ["O", 0.1904, 0.9316, 0.8814], ["O", 0.8679, 0.2105, 0.6682], ["O", 0.4892, 0.5075, 0.4705], ["O", 0.2614, 0.8756, 0.696], ["O", 0.0917, 0.9153, 0.082], ["Si", 0.2107, 0.9067, 0.1402], ["Hf", 0.7433, 0.4329, 0.1496], ["O", 0.3175, 0.4862, 0.5887], ["N", 0.3994, 0.6277, 0.1577], ["O", 0.0204, 0.3118, 0.0467], ["O", 0.0201, 0.4691, 0.884], ["O", 0.2839, 0.2221, 0.234], ["Si", 0.4123, 0.1805, 0.5248], ["O", 0.7201, 0.6302, 0.4169], ["Hf", 0.5985, 0.4707, 0.72], ["Si", 0.986, 0.5159, 0.7637], ["O", 0.3634, 0.1375, 0.6373], ["O", 0.4585, 0.566, 0.7576], ["Si", 0.756, 0.4194, 0.9128], ["O", 0.7419, 0.4154, 0.3698], ["O", 0.6496, 0.9726, 0.3901], ["O", 0.6511, 0.298, 0.1694], ["O", 0.356, 0.777, 0.9124], ["Si", 0.9478, 0.6354, 0.1764], ["O", 0.8956, 0.4317, 0.7042], ["O", 0.6467, 0.6247, 0.6443], ["Hf", 0.0556, 0.6028, 0.5292], ["O", 0.4593, 0.4869, 0.9923], ["Si", 0.4833, 0.5181, 0.1367], ["O", 0.9105, 0.0718, 0.1237], ["O", 0.9436, 0.7445, 0.5692], ["O", 0.454, 0.9479, 0.6103], ["O", 0.0136, 0.9086, 0.2958], ["O", 0.1224, 0.5038, 0.4254], ["Si", 0.844, 0.1482, 0.5506], ["Hf", 0.3465, 0.6092, 0.9118], ["Si", 0.7981, 0.2869, 0.3531], ["Hf", 0.4338, 0.8526, 0.7332], ["O", 0.4047, 0.9692, 0.8555], ["Hf", 0.387, 0.7535, 0.2704], ["O", 0.9043, 0.751, 0.1222], ["O", 0.2154, 0.9895, 0.2536], ["O", 0.9117, 0.0296, 0.5406], ["O", 0.2644, 0.6063, 0.7698], ["O", 0.4903, 0.1594, 0.2074], ["O", 0.5856, 0.8014, 0.7698], ["Hf", 0.5812, 0.6452, 0.4845], ["O", 0.2343, 0.7794, 0.1815], ["N", 0.8445, 0.4517, 0.0153], ["Si", 0.6437, 0.1062, 0.4248], ["O", 0.3064, 0.3827, 0.3883], ["O", 0.1296, 0.0178, 0.6624]]}, "run_times": ["r²SCAN and HSE06 on the channel's crystal in our DFT code (8 atoms): 120 s on 16 vCPUs (Intel Xeon).", "melt, quench and vibrations of the glass with PET-MAD, 6 runs (110 atoms): 2,284 to 2,902 s each on 4 vCPUs (AMD EPYC).", "r²SCAN relaxation of the glass in our DFT code, 6 runs (110 atoms): 137 to 365 s each on 16 vCPUs (AMD EPYC, Intel Xeon).", "levels of the glass in our DFT code, once with HSE06 and twice with dielectric-dependent PBE0, 6 runs (110 atoms): 372 to 637 s each on 16 vCPUs (AMD EPYC, Intel Xeon).", "melt and quench of the insulator on the channel with PET-MAD, 10 runs (228 atoms): 1,138 to 1,678 s each on 16 vCPUs (AMD EPYC).", "r²SCAN relaxation of the stack in our DFT code, 10 runs (228 atoms): 170 to 402 s each on 16 vCPUs (AMD EPYC, Intel Xeon)."]}